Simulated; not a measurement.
{"step": "cyclo[CH2CH2CH2CH2CH]* → cyclo[CH2CH2CH2CHCH]* + H*", "face": "η₂-CuAl(001)", "about": "Part of a network of reactions for the thermal atomic layer deposition of CuAl on itself. The slab was cut from the crystal at rev-vdW-DF2's lattice (a = 12.064, b = 4.085, c = 6.914 Å), and is 11.3 Å thick, with its lowest 70% of atoms held and Al and Cu outermost. That cell is monoclinic, with β = 124.9°. In rev-vdW-DF2 it had the lowest surface energy of 43 endings of 6 low-index faces that aren't polar, each in its smallest cell, at chemical potentials midway between those of the film's equilibria with its two neighbouring solids. In rev-vdW-DF2's tests of this slab with Cl, CO and an adatom, a finer k-mesh than the energies' moved an energy of adsorption by up to 0.02 eV (1.6%), a wider cell (where the site was the same) by 0.01 eV (1.1%), and more held layers by 0.05 eV (3.6%), where the percentages are of those energies' mean size. The film is taken to be this form of the crystal, though it may grow in another, or be amorphous.", "method": "Plane-wave PAW DFT in our DFT code. rev-vdW-DF2 made the structures and vibrations, from starts that learned potentials proposed, and r²SCAN+rVV10, optB88-vdW and RPBE are single points on those structures. optB88-vdW is close kin to rev-vdW-DF2, so their agreement shows little, and RPBE has no dispersion, so it binds large fragments too weakly. A star marks what is adsorbed. Each fragment is alone in its cell on a clean face, where a film that grows is crowded and rough. Energies are electronic, with no zero-point energy unless they say so. The slab is Al60Cu55, with its lowest 80 atoms held, in a cell of 1.23 nm² by 30 Å, with a dipole correction. Its k-mesh is 2×2 shifted for structures and 3×3 shifted for energies, which are extrapolated from a Gaussian smearing of 0.2 eV. Each energy had a search for lower electronic states. rev-vdW-DF2's also tested for a magnet, and the other methods have spin only where it found one. Wavenumbers are with the slab held still, so by the reduced mass the stretch of a bond to one of its atoms is too low, by up to about half where that atom is much the lighter. Reactants and products are each at their lowest found, and apart, from runs that aren't among those timed here. Atoms count as bonded within 1.22 times the sum of their covalent radii plus 0.1 Å, and hollows of different stacking aren't told apart.", "search": "The learned potential PET-MAD began 18 scans and 40 guesses with the bonds half made, and refined the lowest, which it also tried at 24 other places. Another learned potential climbed from 32 copies of the lowest tops. DFT tried 4 of the lowest paths, and a lower one may exist. Moves between sites and conformers are taken to be faster than the step. One calculator jumped between all these structures, which is the likely cause of any warning on its trajectory's energy.", "known_errors": ["Against 15 barriers of small molecules on Ru, Rh, Ir and NiAl, derived from measurements (three are those of functionals that match molecular beams, one of them RPBE), the mean absolute error was 0.41 eV (46% of the mean size) in rev-vdW-DF2, 0.50 (55%) in r²SCAN+rVV10, 0.35 (39%) in optB88-vdW and 0.16 (18%) in RPBE. On average rev-vdW-DF2 put the 7 from the gas 0.56 eV (77%) too low, the 5 splittings on the surface 0.29 eV (31%) too low and the 3 recombinations 0.28 eV (22%) too high. In rev-vdW-DF2, 29 differences between them of over 0.2 eV (0.87 on average) were 58% off, and 86% had the right sign. So rev-vdW-DF2 missed our pass mark (0.2 eV and 25%, with differences under 50% off and 85% right in sign). RPBE met it. Trends between faces are barely tested. No measured case had a halogen, a precursor or a large ligand, or was on Mo or a silicide.", "A random 162 steps were searched again on PET-MAD alone, about three times as hard and from another seed. In rev-vdW-DF2 its top was over 0.1 eV lower (about 14% of a typical barrier) in 24, and that much higher in 11. Only 10 of the lower ones were converged saddles that lead to the products, and those were at most 0.5 eV lower.", "As a test of the program alone, VASP made r²SCAN+rVV10 single points on the same structures for 1099 steps of smaller fragments without spin. Its barriers differed from our DFT code's by a mean 0.004 eV (0.6% of their mean size), and by at most 0.03."], "outcome": "The top is a saddle that was converged on DFT's forces, with a negative curvature along its mode. DFT relaxations from its two sides gave the structures before and after it. Those could stop at 0.05 eV/Å, so either may be a shelf and no true minimum.", "top_above_the_reactants_eV": {"rev-vdW-DF2": 1.12, "r²SCAN+rVV10": 1.19, "optB88-vdW": 1.11, "RPBE": 1.14, "range": "0.08 eV, 7% of their mean size (0.08 eV without RPBE)"}, "reaction_energy_eV": {"rev-vdW-DF2": 0.16, "r²SCAN+rVV10": 0.29, "optB88-vdW": 0.06, "RPBE": 0.28, "range": "0.23 eV, 116% of their mean size (0.23 eV without RPBE)", "signs": "agree"}, "rates": {"about": "By transition-state theory, at kT/h over the highest in free energy of the top and the two sides, with no tunnelling, diffusion or count of equivalent paths. Where two fragments meet, a constant is per site, and is to be multiplied by both coverages. The adsorbate's atoms vibrate harmonically on a rigid slab, with imaginary modes and those under 50 cm⁻¹ raised to that, which understates the entropy of what is loosely bound.", "°C": [200, 300, 400], "forward": {"rev-vdW-DF2_zero_point_change_to_the_top_eV": -0.13, "rev-vdW-DF2_prefactor_over_the_top_at_300_°C_per_s": "7.1e+12", "log10_rate_constant_per_s": {"rev-vdW-DF2": [2.2, 4.1, 5.5], "r²SCAN+rVV10": [1.5, 3.5, 5.0], "optB88-vdW": [2.4, 4.3, 5.6], "RPBE": [2.1, 4.0, 5.4], "range": [0.9, 0.8, 0.6], "range_without_RPBE": [0.9, 0.8, 0.6]}}, "backward": {"rev-vdW-DF2_zero_point_change_to_the_top_eV": 0.01, "rev-vdW-DF2_prefactor_over_the_top_at_300_°C_per_s": "2.2e+13", "log10_rate_constant_per_s": {"rev-vdW-DF2": [2.9, 4.8, 6.1], "r²SCAN+rVV10": [3.6, 5.3, 6.5], "optB88-vdW": [2.0, 4.0, 5.5], "RPBE": [4.1, 5.8, 6.9], "range": [2.1, 1.8, 1.4], "range_without_RPBE": [1.6, 1.3, 1.0]}}}, "in_rev-vdW-DF2": {"apart": {"cyclo[CH2CH2CH2CH2CH]*": "C to 1 Al", "cyclo[CH2CH2CH2CHCH]*": "C to 1 Al (×2)", "H*": "H to 1 Al"}, "along_the_path": {"before": {"eV_against_the_top_on_the_structures_mesh": -1.0, "parting_C3–H4_Å": 1.12, "bonded": "C to 1 Al"}, "top": {"eV_against_the_top_on_the_structures_mesh": 0.0, "parting_C3–H4_Å": 1.96, "bonded": "C to 1 Al; H to 1 Al"}, "after": {"eV_against_the_top_on_the_structures_mesh": -0.3, "parting_C3–H4_Å": 2.81, "bonded": "H to 1 Al"}}, "at_the_top": {"bonds_to_the_slab_Å": {"C1–Al(s)": [2.32], "H4–Al(s)": [1.64]}, "own_bonds_Å": {"C1–C3": 1.39, "C3–C6": 1.5, "C6–C9": 1.54, "C1–C12": 1.53, "C9–C12": 1.53}, "bader_charge_e": -0.81, "bader_charges_e": {"C1": -0.36, "C3": -0.02, "C6": 0.04, "C9": 0.04, "C12": 0.04}, "work_function_eV": {"clean": 4.09, "with_it": 3.61}, "largest_move_of_a_slab_atom_Å": 0.4, "wavenumbers_cm-1": "273i 47 51 104 122 175 258 302 417 549 585 717 792 826 848 889 907 928 944 1000 1009 1068 1092 1160 1192 1250 1259 1277 1316 1401 1414 1432 1442 1631 2876 2903 2918 2955 2997 3007 3008 3099", "structure_Å": "C1 0.00 0.00 2.43; H2 -0.99 0.38 2.17; C3 0.12 -1.31 2.87; H4 0.95 -2.58 1.63; H5 -0.67 -2.05 2.77; C6 1.25 -1.45 3.85; H7 1.83 -2.38 3.75; H8 0.81 -1.44 4.86; C9 2.07 -0.16 3.62; H10 2.65 0.15 4.49; H11 2.77 -0.32 2.78; C12 1.00 0.86 3.19; H13 0.50 1.30 4.08; H14 1.42 1.70 2.61; Al(s) 0.42 0.25 0.16; Al(s) 0.68 -3.35 0.20"}}, "run_times": ["a search for a fragment's poses with the learned potential PET-MAD (129 atoms): 716 s on 16 vCPUs (AMD EPYC).", "a search for a step's saddles with the learned potential PET-MAD (129 atoms): 1,663 s on 16 vCPUs (Intel Xeon).", "rev-vdW-DF2 search for a saddle and its ends in our DFT code, with the learned potential PET-MAD choosing the steps, 2 runs (129 atoms): 564 to 1,987 s each on 16 vCPUs (AMD EPYC, Intel Xeon).", "rev-vdW-DF2 relaxation of a slab in our DFT code (115 atoms): 109 s on 16 vCPUs (Intel Xeon).", "rev-vdW-DF2 single point on a slab in our DFT code, with a search for lower electronic states, 3 runs (115 to 129 atoms): 36 to 521 s each on 16 vCPUs (AMD EPYC).", "r²SCAN+rVV10 single point on a slab in our DFT code, with a search for lower electronic states, 2 runs (115 to 129 atoms): 228 to 264 s each on 16 vCPUs (AMD EPYC).", "optB88-vdW single point on a slab in our DFT code, with a search for lower electronic states, 2 runs (115 to 129 atoms): 135 to 173 s each on 16 vCPUs (Intel Xeon).", "RPBE single point on a slab in our DFT code, with a search for lower electronic states, 2 runs (115 to 129 atoms): 79 to 85 s each on 16 vCPUs (AMD EPYC, Intel Xeon).", "searches for saddles and their ends with a learned potential, and not DFT (129 atoms): 19 s on one shared H100.", "rev-vdW-DF2 force constants of an adsorbate by finite differences in our DFT code, 3 runs (129 atoms): 715 to 1,281 s each on 16 vCPUs (Intel Xeon)."]}